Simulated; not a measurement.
{"formula": "VMoRh", "space_group": "P4/nmm", "property": "plasma frequency and Fermi velocity", "method": {"name": "r²SCAN", "program": "The DFT code and BoltzTraP2 26.3.1", "known_error": "In our tests on 28 metals, its plasma frequencies missed the measured ones by 13% in the median and were mostly too high, most of all in the magnets Fe and FeSn, at 1.7 and 2.6 times the measured."}, "notes": ["BoltzTraP2 interpolated the bands from 1397 irreducible k-points. The sums over the Fermi surface are at 300 K, without spin–orbit coupling. The plasma frequency is Drude's, unscreened. All electrons are taken to have one mean free path λ, which isn't calculated. Correlations that make electrons heavier are left out."], "values": {"plasma_frequency_eV": 4.63, "rms_fermi_velocity_1e5_m_per_s": 4.7, "resistivity_times_mean_free_path_1e-16_ohm_m2": 11.5, "lowest_plasma_frequency_eV": 3.11, "highest_plasma_frequency_eV": 5.23, "resistivity_times_mean_free_path_along_best_axis_1e-16_ohm_m2": 8.87, "resistivity_times_mean_free_path_along_worst_axis_1e-16_ohm_m2": 27.8}, "structure": {"origin_choice": 2, "cell": {"a": 3.079, "c": 9.078}, "sites": [["V", "2c", 0.25, 0.25, 0.2376], ["Mo", "2c", 0.25, 0.25, 0.5833], ["Rh", "2c", 0.25, 0.25, 0.8956]], "relaxed_in": "r²SCAN", "starting_structure": "a calculated one from the Alexandria database"}, "ground_state": {"method": "r²SCAN", "program": "dft", "energy_above_hull_meV_per_atom": 48, "magnetic_order": "none"}, "notes_on_the_results": {"notes": ["The plasma frequency is 5.23 eV in the ab plane and 3.11 along c, with a root mean square of 4.63. On their own k-mesh, these sums have 0.53 states per eV and atom at the Fermi level.", "The resistivity times λ is 8.87 × 10⁻¹⁶ Ω m² in the ab plane and 27.8 along c, with a harmonic mean of 11.5."]}, "run_times": {"this_property": ["r²SCAN single point with band energies, 5 runs (6 atoms, 486 k-points): from 9 s (bands at 98 k-points) to 26 s (bands at 320 k-points) on 4 vCPUs, summing to 93 s.", "r²SCAN single point with band energies, 2 runs (6 atoms, 486 k-points): 8 s (bands at 528 k-points) and 14 s (bands at 1,397 k-points) on 16 vCPUs (AMD EPYC).", "BoltzTraP2, band interpolation and Boltzmann transport, 4 runs (6 atoms, 8 bands): from 7 s (216 irreducible k-points) to 19 s (1,397 irreducible k-points) on 4 vCPUs, summing to 43 s.", "Together these used 15 vCPU-minutes."]}}